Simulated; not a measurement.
{"property": "binding of a point defect to a dislocation", "host": "InP", "host_structure": "zinc-blende", "dislocation": "30° Shockley partial", "burgers_vector": "1/6⟨112⟩, 2.41 Å long", "line": "⟨110⟩", "glide_plane": "{111}", "core": "In core", "form": "glide set, with its core atoms paired along the line", "defect": "C in place of P", "series": ["Substitutes for P, and its vacancy, at the 30° Shockley partial (In core) in InP, by defect", "C in place of P at the dislocations of InP, by dislocation"], "definition": "The defect's energy in the perfect crystal less that at its best place found at the core, each over the same cell without it, so that a positive value means attraction. The defect is defined by the atoms added and removed, and may take any shape. The main value has the Fermi level 65% of the way up each method's own gap, which is about as near to the middle as the clean cores stay neutral in HSE06, and on each side the charge that HSE06 makes stable there, among those found. The cores' own bands keep their filling.", "cell": "A periodic cell of 576 atoms, 16.7 Å long along the line, has two straight dislocations of opposite sign, joined by a ribbon of intrinsic stacking fault. Each lies 20 Å from the nearest other, and the cell was strained to cancel its mean stress, except along the line. The two cores are chemically unlike, and can carry opposite charges, which shifts each one's electrostatic potential. One dislocation takes the defect.", "method": "Plane-wave PAW DFT in our DFT code, at 0 K, with no vibrations or spin–orbit coupling. Every run has a cutoff of 330 eV (the middle of its fade, and below the program's default for many elements) and Gaussian smearing of 0.01 eV. r²SCAN relaxed the structures, at its own lattice. The values in HSE06 and a dielectric-dependent r²SCAN hybrid (10.3% exact exchange, which is 1/ε∞ in r²SCAN) are single points on those. Each supercell's energy follows our DFT code's search for lower electronic states, magnetic ones included. The reference is a perfect supercell of 576 atoms with the same length along the line. Forces are under 0.02 eV/Å, at the k-point (¼, ¼, ¼). Charged cells have Kumagai and Oba's correction, with r²SCAN's static permittivity (a mean of 12.7), and the two cells are aligned by the potential at the atoms farthest from the cores. A charge counts only where our own test finds its carriers bound to the defect, and not spread through the cell or along a core. A carrier that only a hybrid's own relaxation would trap is missed.", "search": "At the core the learned potential PET-MAD made 68 relaxations, from unlike sites and from random leaps. At each charge of the main search another learned potential relaxed 48 starts. DFT relaxed 29 structures: the lowest of those and some sites picked for their strain or bonding, and at other charges its own lowest and some with a bond opened. The perfect crystal was searched likewise, with 3 in DFT.", "known_errors": "This kind of calculation missed its small check against measurements. In Si, r²SCAN binds neutral O 44% and neutral B 90% more strongly than measured, and neutral Au 53% more weakly, though measurements average over sites. A weaker check of sites, mostly against images of nitride alloys, passed with 9 of 10: in eight cases in GaN, AlN and diamond (four from one experiment) r²SCAN puts the solute on the observed side of the core, as its size alone would, and in GaN it picks the dislocation that gathers more Al, but not the one that gathers more Mg. Binding energies in other hosts, and the charge levels, are unchecked. In 15 repeats, a cell with 1.8 times the atoms changed r²SCAN's binding by 0.025 eV (3%) on average, and by up to 0.08 eV (20%) for a charged dopant in GaAs. In 5, a longer line changed it by 0.016 eV (1%) on average. In 29 random cases, two searches from different seeds, one twice as wide and neither with exchanges of atoms, gave main values within 0.05 eV in 25. For a vacancy and an interstitial in SiC they differed by 0.6 and 0.7 eV (19 and 66%). In 6 cases the energy at some charge differed by over 0.1 eV, so the other charges and the levels are less sure. On 67 bindings in 14 semiconductors, r²SCAN in VASP differed by 0.024 eV (2%) on average, and at most by 0.18 eV (43%), for Cu in InP. That leaves out five in which VASP ended in another spin state, and those in which it gave no value. In 58 tests of r²SCAN, PBEsol and RPBE on small cells, these settings gave forces within 0.5% of those at 600 eV with the default cores.", "doubts": ["A charged defect's binding here includes the electrostatic potential of a charged line, which depends on the distance to the other core, and in a real crystal on its screening."], "charge": {"at_the_core": 1, "in_the_perfect_crystal": -1}, "binding_energy_eV": {"r²SCAN": 0.48, "HSE06": 0.62, "dielectric-dependent r²SCAN hybrid": 0.42}, "agreement": "All find attraction. They span 0.20 eV, or 39% of their mean size.", "by_charge": {"+3": {"r²SCAN at the core": "4 In at 2.14–2.23 Å, 0.0 μB, but not stable while the clean core is neutral, so the core itself may hold these carriers", "r²SCAN in the perfect crystal": "not calculated"}, "+2": {"r²SCAN at the core": "4 In at 2.15–2.23 Å, 1.0 μB, but not stable while the clean core is neutral, so the core itself may hold these carriers", "r²SCAN in the perfect crystal": "not calculated"}, "+1": {"r²SCAN at the core": "4 In at 2.15–2.24 Å, 0.0 μB", "r²SCAN in the perfect crystal": "leaves holes in a band"}, "0": {"r²SCAN at the core": "4 In at 2.18–2.22 Å, 1.0 μB", "r²SCAN in the perfect crystal": "leaves holes in a band"}, "−1": {"r²SCAN at the core": "4 In at 2.20–2.21 Å, 0.0 μB", "r²SCAN in the perfect crystal": "4 In at 2.22 Å, 0.0 μB", "binding_eV": {"r²SCAN": 0.04, "HSE06": 0.04}}}, "charge_levels": {"about": "Transitions between the charges that count, in eV above the perfect crystal's valence edge, so with no shallow, hydrogen-like ones. HSE06 has only the charges that r²SCAN makes stable in or near its gap, at the core or in the crystal. The core's are given only within the window in which the clean core stays neutral, as judged by the clean array's bands and by opening a bond to trap two carriers.", "r²SCAN": {"crystal's_gap": 1.03, "in_the_perfect_crystal": "none found", "window": [0.56, 1.01], "at_the_core": {"+1/−1": 0.89}, "binding_eV_with_the_Fermi_level_at_the_window's_ends": [0.7, 0.04]}, "HSE06": {"crystal's_gap": 1.36, "in_the_perfect_crystal": "none found", "window": [0.83, 1.33], "at_the_core": {"+1/−1": 1.17}, "binding_eV_with_the_Fermi_level_at_the_window's_ends": [0.72, 0.04]}}, "by_place": {"about": "r²SCAN's binding at each unlike place that it relaxed, with the charge −1 there and in the perfect crystal. It leaves out 2 where the defect didn't hold that charge or the other dislocation changed, which may be lower.", "columns": ["x from the core's middle (Å)", "y", "the clean site's volume (% over the crystal's)", "nearest atoms", "binding (eV)"], "rows": [[-1.1, 6.6, -2.0, "4 In at 2.20–2.21 Å", 0.04], [9.2, -10.6, 0.0, "4 In at 2.22–2.23 Å", 0.01, "between the dislocations"], [-5.7, -0.3, -0.6, "4 In at 2.21–2.23 Å", -0.06], [0.1, 3.3, -0.6, "4 In at 2.18–2.22 Å", -0.11], [-2.2, -0.3, -0.8, "4 In at 2.20–2.23 Å", -0.14], [2.4, -0.3, 0.0, "4 In at 2.20–2.23 Å", -0.19], [-0.5, -3.6, 3.9, "4 In at 2.22–2.28 Å", -0.37], [2.2, -0.3, 7.3, "4 In at 2.22–2.26 Å", -0.41]]}, "structures_in_r²SCAN": {"about": "Of the main states. Atoms are given in Å from the guest, with z along the line, and at the core y normal to {111}. The crystal's nearest neighbours are 2.56 Å apart. A Löwdin charge depends on its basis, and suits only a comparison of the two places.", "clean_core": {"period_ang": 8.35, "in_8.35_ang_of_line": {"rings_of_3_4_5_or_7_atoms": {"5": 3}, "atoms_without_their_four_usual_neighbours": {"In bonded to 1 In and 3 P": 2}}, "shortest_and_longest_bonds_ang": {"In–P": [2.51, 2.65], "In–In": [2.8, 2.8]}, "least_and_greatest_bond_angle_deg": [89, 128]}, "at_the_core": {"ang_from_the_core's_middle": 3.3, "side": "the extra half-plane's (compressed)", "clean_site's_Voronoi_volume_percent_over_the_crystal's": 0.0, "clean_site's_neighbours": {"In": 4}, "electron's_potential_energy_at_the_clean_site_over_the_far_atoms'_eV": 0.37, "nearest_atoms": "4 In at 2.15–2.24 Å", "ang_off_its_site": 0.06, "host_atoms_that_moved_over_0.3_bonds": 1, "Lowdin_charge_e": -0.85, "moment_added_to_the_cell_muB": 0.0, "charge_correction_eV": 0.06, "atoms": ["C 0.00 0.00 0.00", "In -0.03 -2.15 0.00", "In -1.09 0.71 -1.79", "In 2.10 0.69 -0.15", "In -1.06 0.69 1.84", "P 3.47 -0.14 1.85", "P -3.50 -0.15 -1.86", "P -1.18 3.25 -2.05", "P 2.38 3.24 -0.12", "P -1.19 3.25 2.07", "P -0.07 -0.03 4.09", "P -0.01 0.01 -4.10", "P 2.04 -3.53 -0.51", "P -2.11 -3.53 0.41", "P 3.47 -0.12 -2.25", "P -3.48 -0.14 2.26", "In 3.30 -2.69 1.65"]}, "in_the_perfect_crystal": {"nearest_atoms": "4 In at 2.22 Å", "ang_off_its_site": 0.0, "host_atoms_that_moved_over_0.3_bonds": 0, "Lowdin_charge_e": -0.84, "moment_added_to_the_cell_muB": 0.0, "charge_correction_eV": 0.05, "atoms": ["C 0.00 0.00 0.00", "In 2.09 0.74 0.00", "In 0.00 -2.22 0.00", "In -1.04 0.74 -1.82", "In -1.05 0.74 1.82", "P 1.18 -3.35 2.04", "P -2.35 -3.35 0.00", "P -3.54 0.01 -2.06", "P 1.18 -3.35 -2.04", "P -3.54 0.01 2.06", "P 3.55 0.01 2.04", "P 2.38 3.33 0.00", "P -1.19 3.33 2.06", "P 3.55 0.01 -2.04", "P -1.19 3.33 -2.06", "P -0.02 0.01 4.10", "P -0.02 0.01 -4.11"]}}, "run_times": ["r²SCAN relaxation of the host alone in the dipole's cell, with a search for lower electronic states, in our DFT code (576 atoms): 53 s on one H100.", "a search of a defect's sites and shapes, with the learned potential PET-MAD, 2 runs (576 atoms): 222 to 271 s each on 16 vCPUs (AMD EPYC).", "r²SCAN relaxation of the defect in the dipole's cell, with a search for lower electronic states, in our DFT code, 29 runs (576 atoms): 50 to 162 s each on one H100.", "relaxations with a learned potential, and not DFT, 8 runs (576 atoms): 2 to 11 s each on one shared H100.", "r²SCAN relaxation of the host after the guest has left, in the dipole's cell, with a search for lower electronic states, in our DFT code, 3 runs (576 atoms): 74 to 81 s each on one H100.", "HSE06 single point of the defect in the dipole's cell, with a search for lower electronic states, in our DFT code, 3 runs (576 atoms): 124 to 140 s each on one H100.", "HSE06 single point of the host alone in the dipole's cell, with a search for lower electronic states, in our DFT code (576 atoms): 116 s on one H100.", "r²SCAN relaxation of carriers that the clean core traps, in the dipole's cell, with a search for lower electronic states, in our DFT code, 2 runs (576 atoms): 49 to 128 s each on one H200.", "HSE06 single point of carriers that the clean core traps, in the dipole's cell, with a search for lower electronic states, in our DFT code (576 atoms): 108 s on one H200.", "dielectric-dependent r²SCAN hybrid single point of the defect in the dipole's cell, with a search for lower electronic states, in our DFT code (576 atoms): 161 s on one H100.", "dielectric-dependent r²SCAN hybrid single point of the host alone in the dipole's cell, with a search for lower electronic states, in our DFT code (576 atoms): 146 s on one H200.", "r²SCAN relaxation of the host alone in the perfect supercell, with a search for lower electronic states, in our DFT code (576 atoms): 46 s on one H100.", "r²SCAN relaxation of the defect in the perfect supercell, with a search for lower electronic states, in our DFT code, 3 runs (576 atoms): 51 to 104 s each on one H100.", "HSE06 single point of the defect in the perfect supercell, with a search for lower electronic states, in our DFT code (576 atoms): 135 s on one H100.", "HSE06 single point of the host alone in the perfect supercell, with a search for lower electronic states, in our DFT code (576 atoms): 111 s on one H200.", "dielectric-dependent r²SCAN hybrid single point of the defect in the perfect supercell, with a search for lower electronic states, in our DFT code (576 atoms): 164 s on one H100.", "dielectric-dependent r²SCAN hybrid single point of the host alone in the perfect supercell, with a search for lower electronic states, in our DFT code (576 atoms): 148 s on one H200."]}